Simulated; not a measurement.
{"formula": "Hf6NiSi2", "space_group": "P-62m", "property": "Bader charges", "method": {"name": "r²SCAN, with Bader's analysis of the density", "program": "our DFT code", "known_error": "In our tests on over 100 crystals, our DFT code's and VASP's mean charges of an element differed by 0.01 e in the median, and by about 0.3 e at most, in perchlorates, where our DFT code's match a calculation with all the electrons."}, "notes": ["A Bader charge is not an oxidation state: in a salt it's usually smaller, and in an alloy it also counts how the atoms share the space.", "Our own script averages the atoms' charges, and gives any maximum of the density on a bond between two like atoms of a non-metal or metalloid to those atoms.", "Electrons between the atoms, as in an electride, count as an atom's unless the density has a maximum there.", "The values leave out spin–orbit coupling."], "values": {"mean_charges_e": {"Hf": 1.0, "Ni": -2.09, "Si": -1.95}, "mean_basin_volumes_Å3": {"Hf": 16.7, "Ni": 19.6, "Si": 23.6}}, "structure": {"cell": {"a": 7.456, "c": 3.464}, "sites": [["Hf", "3f", 0.4083, 0, 0], ["Hf", "3g", 0.7471, 0, 0.5], ["Ni", "1a", 0, 0, 0], ["Si", "2d", "1/3", "2/3", 0.5]], "relaxed_in": "r²SCAN", "starting_structure": "a calculated one from the Alexandria database"}, "ground_state": {"method": "r²SCAN", "program": "our DFT code", "energy_above_hull_meV_per_atom": 68, "magnetic_order": "none"}, "run_times": {"this_property": ["Our DFT code, r²SCAN single point with Bader charges (9 atoms, 686 k-points): 95 s on 4 vCPUs (Intel Xeon)."]}}